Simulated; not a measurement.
{"formula": "NaErCl4", "space_group": "P2/c", "property": "surface energy and band edges", "of": {"face": "(1 0 0)", "termination": "half a plane of Na, with Cl at 1.54 Å beneath it as cut"}, "method": {"name": "r²SCAN+rVV10 on a slab, with HSE06 for the band edges that are marked so", "program": "our DFT code", "known_error": "In our tests on ten faces, ionisation energies were on average 0.4 eV off in HSE06 and 0.8 in r²SCAN, and up to 1.1 and 1.7 too low (MgO), and seven faces' affinities 0.3 and 0.4 eV off on average, and up to 0.9 and 1.2; the surface energy is untested."}, "notes": ["The cut leaves half of one plane on each side, and a face that ends in a whole plane can have very different values.", "The cut breaks 11.9 Na–Cl (2.72 to 2.82 Å) bonds per nm², for the two new faces together.", "The band edges leave out the 4f levels of Er, which may really lie in the gap and set the ionisation energy or the affinity.", "The slab is bare and stoichiometric. A learned potential (PET-OMat) chose its cut and starting positions, from which r²SCAN+rVV10 relaxed it, with its middle held. A reconstruction may have been missed.", "The remaining notes are on the crystal's structure and ground state.", "Er is calculated as trivalent, with its 4f electrons held in the core, so their moment and levels are left out. Its PAW file is pslibrary's, regenerated with an added f projector that was set by agreement with VASP.", "The gap in r²SCAN+rVV10 is usually too narrow, but the 4f levels that are left out, above all Pr's and Tb's, can really lie inside a wide gap, and make the real one narrower still."], "structure": {"cell": {"a": 6.23, "b": 7.557, "c": 6.673, "beta": 91.43}, "sites": [["Na", "2e", 0, 0.1447, 0.25], ["Er", "2f", 0.5, 0.6568, 0.25], ["Cl", "4g", 0.2476, 0.1209, 0.59], ["Cl", "4g", 0.2693, 0.3958, 0.0699]], "relaxed_in": "r²SCAN+rVV10", "starting_structure": "a calculated one from the Materials Project", "slab": {"atoms": 36, "thickness_A": 18.7, "surface_cell": {"a": 6.67, "b": 7.56, "gamma": 90.0}}}, "values": {"surface_energy_J_per_m2": 0.29, "ionisation_energy_eV": 6.99, "electron_affinity_eV": 1.63, "ionisation_energy_hse06_eV": 7.58, "electron_affinity_hse06_eV": 1.34, "gap_at_face_eV": 5.36, "tensile_surface_stress_averaged_over_directions_N_per_m": -0.4, "outer_atoms_move_out_from_slab_middle_A": {"Na": -0.75}}, "ground_state": {"method": "r²SCAN+rVV10", "program": "our DFT code", "energy_above_hull_meV_per_atom": 3, "magnetic_order_without_4f_moments": "none"}, "run_times": {"this_property": ["The learned potential PET-OMat, first guess at the structure, which DFT may not use (12 atoms): 7 s on 4 vCPUs (AMD EPYC).", "The learned potential PET-OMat, screening and relaxations of candidate slabs, 3 runs (at most 128 atoms): from 54 s (1 face) to 5.3 min (14 faces) on 16 vCPUs (AMD EPYC), summing to 7.3 min.", "Our DFT code, r²SCAN+rVV10 relaxation in a fixed cell, 6 runs (cell with vacuum): from 21 s (24 atoms, 9 k-points, 6 steps) to 76 s (60 atoms, 6 k-points, 6 steps) on 16 vCPUs (Intel Xeon), summing to 3.8 min.", "Our DFT code, r²SCAN+rVV10 single point, 7 runs (cell with vacuum): from 11 s (24 atoms, 12 k-points) to 36 s (36 atoms, 4 k-points) on 16 vCPUs, summing to 2.6 min.", "Our DFT code, r²SCAN+rVV10 single point, 5 runs: from 12 s (12 atoms, 36 k-points) to 28 s (24 atoms, 4 k-points, cell with vacuum) on 4 vCPUs (Intel Xeon), summing to 93 s.", "Our DFT code, r²SCAN+rVV10 single point with band energies, 3 runs (cell with vacuum): from 40 s (36 atoms, 9 k-points, bands at 20 k-points) to 1.8 min (60 atoms, 9 k-points, bands at 17 k-points) on 16 vCPUs (Intel Xeon), summing to 3.1 min.", "Our DFT code, r²SCAN+rVV10 single point with band energies, 2 runs (12 atoms, bands at 1 k-point): 9 s (3×3×3 k-mesh) and 9 s (24 k-points) on 4 vCPUs (Intel Xeon).", "Our DFT code, HSE06 single point with band energies (12 atoms, 3×3×3 k-mesh, bands at 3 k-points): 64 s on 16 vCPUs (Intel Xeon).", "Our DFT code, HSE06 single point, 3 runs (4 k-points, cell with vacuum): from 2.6 min (24 atoms) to 14 min (36 atoms) on 16 vCPUs (Intel Xeon), summing to 28 min.", "Together these used 12 vCPU-hours.", "These runs were for 3 cuts of its faces together."]}}